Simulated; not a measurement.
{"material": "Pm-3m Cu₃Au(110) on Im-3m Cs(110)", "family": "joints between two conductors", "design": {"substrate": "Cs", "film": "Cu3Au", "fit": 1}, "method": "One abrupt interface between two stoichiometric slabs in vacuum, at 0 K, with the film strained to the substrate. Each crystal was relaxed beforehand in r²SCAN+rVV10 in VASP. The learned potential PET-MAD ranked its faces and endings, and with D3 chose the arrangement, and but for a ferromagnet set the film's thinning and inner displacements and each slab's far face, which DFT holds as they are. r²SCAN+rVV10 in our DFT code (PAW, 480 eV, dipole correction) relaxed up to 6 Å on each side of the interface, and the same atoms of each slab alone, for up to three pairs of endings. The values are those of the pair with the highest work of separation less what its two cuts cost in the potential.", "check_against_measurements": {"summary": "The works were compared with published values for 30 pairs. The 6 pairs of solid elements, whose values rest on estimated surface energies, were 0.27 J/m² off (root mean square), but the 24 of a metal on a carbide, nitride or boride, mostly measured as liquid drops and then raised by 28% (the median by which the solid metals' calculated surface energies exceed their liquids' measured surface tensions), were 1.3 J/m² too high on average, and their differences hardly beat predicting none (1.15 against 1.26 J/m²). The work functions of 41 faces, nearly all of elements, were 0.31 eV off, and 0.11 eV too low on average. Works between other compounds, and the distance, are unchecked. About a fifth of the library was added after this comparison: most of its magnets, ordered alloys and semimetals, every crystal of over 24 atoms, and those with Pr, Nd or a noble gas.", "properties": {"work of separation": {"bar": "missed, with an error in a change of 1.18 J/m², against a bar of 0.45 and 1.44 for predicting no change", "least_change_taken_as_resolved": "1.45 J/m²"}, "contact potential": {"bar": "missed, with an error in a change of 0.41 eV, against a bar of 0.30 and 0.82 for predicting no change", "least_change_taken_as_resolved": "0.45 eV"}}}, "known_limit": "Where a line on other endings gives only their values, their warnings weren't printed. Such an ending may have a field, charge in its bands, next to no gap or rearranged atoms, as about half of those in a test of junctions did.", "warnings": ["Nothing tests whether the two crystals would react, or whether this interface could be grown. Other faces, endings or oxygen contents can give very different values."], "caution": "Some of these results are doubtful; see the notes after them.", "substrate": {"formula": "Cs", "space_group": "Im-3m", "lattice_lengths_A": [6.161, 6.161, 6.161], "face": "(110)", "cells_in_the_ending": 1, "outer_planes_before_relaxing": "Cs, Cs at 4.4 Å", "bare_work_function_eV": 2.09}, "film": {"formula": "Cu3Au", "space_group": "Pm-3m", "lattice_lengths_A": [3.726, 3.726, 3.726], "face": "(110)", "cells_in_the_ending": 1, "outer_planes_before_relaxing": "CuAu, Cu₂ at 1.3 Å, CuAu at 2.6 Å", "bare_work_function_eV": 4.72}, "fit": "4 cells of Cu₃Au(110) on 3 of Cs(110), with [1-10] along [1-1-1], in 80.5 Å² and 89 atoms; the film is strained by +1.2% and +1.2% in the plane and −0.8% along its normal", "values": {"work_of_separation_J_per_m2": 1.05, "shortest_distance_across_A": 3.13, "contact_potential_eV": 2.63}, "standard_errors": {}, "definitions": {"work_of_separation_J_per_m2": "The energy to part the interface into two relaxed slabs, with the film still strained.", "shortest_distance_across_A": "The shortest distance between an atom of the substrate and one of the film.", "contact_potential_eV": "The film's work function less the substrate's, on the bare faces that join."}, "search": ["the learned potential PET-MAD, with D3's dispersion, relaxed 32 placings of 2 pairs of endings, and has a work of separation of 0.99 J/m² for this one", "Cu₃Au ends, before relaxing and in one cell of its face, in CuAu, Cu₂ at 1.3 Å, CuAu at 2.6 Å"], "other_endings": ["in the same DFT with Cu₃Au ending in Cu₂, CuAu at 1.3 Å, Cu₂ at 2.6 Å, which ranks 0.12 J/m² behind: contact potential +2.40 eV and work of separation 0.93 J/m²"], "bonding": "shortest distance across 3.13 Å (Cu–Cs, the film's atom first); contacts within 1.17 times their covalent radii and 0.7 Å of both atoms' shortest: Cu–Cs 8.7 per nm² at 3.13–3.90 Å, Au–Cs 2.5 per nm² at 3.64–3.66 Å", "structure": {"cell_A": [[5.335, 0.0, 0.0], [0.0, 15.09, 0.0], [0.0, 0.0, 36.0]], "symbols": "Cs Cs Cs Cs Cs Cs Cs Cs Cs Cu Cu Cu Au Cu Cu Cu Au Cu Cu Cu Au Cu Cu Cu Au Cu Cu Cu Au Cu Cu Cu Au Cu Cu Cu Au Cu Cu Cu Au Cu Cu Cu Au Cu Cu Cu Au Cu Cu Cu Au Cu Cu Cu Au Cu Cu Cu Au Cu Cu Cu Au Cu Cu Cu Au Cu Cu Cu Au Cu Cu Cu Au Cu Cu Cu Au Cu Cu Cu Au Cu Cu Cu Au", "substrate_atoms": 9, "positions_from_the_learned_potential_A": [[0.0, 15.09, 6.54], [1.78, 2.52, 10.89], [5.16, 0.07, 15.48], [3.56, 5.03, 6.54], [0.0, 7.55, 10.89], [4.8, 4.34, 15.44], [1.78, 10.06, 6.54], [3.56, 12.58, 10.89], [0.38, 10.9, 15.43], [1.12, 0.07, 29.46], [4.01, 0.07, 29.45], [5.23, 13.28, 28.41], [2.57, 13.28, 28.46], [3.87, 0.07, 27.02], [1.25, 0.07, 27.02], [2.56, 13.28, 25.79], [5.23, 13.28, 25.77], [1.23, 0.07, 24.48], [3.9, 0.07, 24.48], [5.23, 13.28, 23.17], [2.56, 13.28, 23.17], [3.89, 0.08, 21.85], [1.24, 0.08, 21.85], [2.57, 13.28, 20.54], [5.24, 13.28, 20.6], [1.25, 0.07, 19.18], [3.89, 0.08, 19.18], [5.25, 13.22, 18.09], [2.59, 13.24, 17.88], [1.12, 3.85, 29.46], [4.01, 3.85, 29.45], [5.23, 1.96, 28.41], [2.57, 1.96, 28.46], [3.87, 3.85, 27.02], [1.25, 3.85, 27.02], [2.56, 1.96, 25.79], [5.23, 1.96, 25.77], [1.23, 3.85, 24.48], [3.9, 3.85, 24.48], [5.23, 1.96, 23.17], [2.56, 1.96, 23.17], [3.88, 3.83, 21.87], [1.25, 3.83, 21.86], [2.57, 1.96, 20.54], [5.24, 1.96, 20.6], [1.21, 3.88, 19.18], [3.9, 3.88, 19.21], [5.23, 2.01, 18.08], [2.56, 2.0, 17.88], [1.12, 7.62, 29.46], [4.01, 7.62, 29.45], [5.23, 5.73, 28.41], [2.57, 5.73, 28.46], [3.87, 7.62, 27.02], [1.25, 7.62, 27.02], [2.56, 5.73, 25.79], [5.23, 5.73, 25.77], [1.23, 7.62, 24.48], [3.9, 7.62, 24.48], [5.23, 5.73, 23.17], [2.56, 5.73, 23.17], [3.89, 7.62, 21.89], [1.23, 7.62, 21.89], [2.56, 5.7, 20.58], [5.23, 5.71, 20.63], [1.29, 7.63, 19.34], [3.85, 7.61, 19.33], [5.25, 5.95, 18.12], [2.56, 5.77, 17.95], [1.12, 11.39, 29.46], [4.01, 11.39, 29.45], [5.23, 9.51, 28.41], [2.57, 9.51, 28.46], [3.87, 11.39, 27.02], [1.25, 11.39, 27.02], [2.56, 9.51, 25.79], [5.23, 9.51, 25.77], [1.23, 11.39, 24.48], [3.9, 11.39, 24.48], [5.23, 9.51, 23.17], [2.56, 9.51, 23.17], [3.88, 11.41, 21.86], [1.24, 11.4, 21.87], [2.56, 9.53, 20.58], [5.23, 9.52, 20.63], [1.24, 11.35, 19.21], [3.92, 11.36, 19.19], [5.24, 9.29, 18.12], [2.59, 9.46, 17.96]], "relaxed_positions_A": [[0.0, 15.09, 6.54], [1.78, 2.52, 10.89], [5.16, 0.07, 15.48], [3.56, 5.03, 6.54], [0.0, 7.55, 10.89], [4.8, 4.36, 15.45], [1.78, 10.06, 6.54], [3.56, 12.58, 10.89], [0.38, 10.88, 15.45], [1.13, 0.07, 29.46], [4.01, 0.07, 29.46], [5.24, 13.28, 28.41], [2.57, 13.28, 28.46], [3.88, 0.07, 27.02], [1.26, 0.07, 27.03], [2.57, 13.28, 25.79], [5.24, 13.28, 25.77], [1.23, 0.07, 24.48], [3.9, 0.07, 24.48], [5.23, 13.28, 23.18], [2.57, 13.28, 23.18], [3.88, 0.07, 21.84], [1.25, 0.07, 21.84], [2.57, 13.28, 20.54], [5.23, 13.28, 20.6], [1.24, 0.07, 19.17], [3.9, 0.08, 19.18], [5.24, 13.22, 18.08], [2.57, 13.24, 17.9], [1.13, 3.84, 29.46], [4.01, 3.84, 29.46], [5.24, 1.96, 28.41], [2.57, 1.96, 28.46], [3.88, 3.85, 27.02], [1.26, 3.85, 27.03], [2.57, 1.96, 25.79], [5.24, 1.96, 25.77], [1.23, 3.85, 24.48], [3.9, 3.85, 24.48], [5.23, 1.96, 23.18], [2.57, 1.96, 23.18], [3.89, 3.83, 21.86], [1.25, 3.83, 21.85], [2.57, 1.96, 20.54], [5.24, 1.96, 20.6], [1.21, 3.88, 19.17], [3.9, 3.88, 19.19], [5.24, 2.01, 18.08], [2.56, 1.99, 17.9], [1.13, 7.62, 29.46], [4.01, 7.62, 29.46], [5.24, 5.73, 28.41], [2.57, 5.73, 28.46], [3.88, 7.62, 27.02], [1.26, 7.62, 27.03], [2.57, 5.73, 25.79], [5.24, 5.73, 25.77], [1.23, 7.62, 24.48], [3.9, 7.62, 24.48], [5.23, 5.73, 23.18], [2.57, 5.73, 23.18], [3.89, 7.62, 21.88], [1.24, 7.62, 21.88], [2.57, 5.7, 20.58], [5.23, 5.71, 20.62], [1.28, 7.63, 19.32], [3.86, 7.61, 19.32], [5.24, 5.94, 18.11], [2.56, 5.78, 17.96], [1.13, 11.39, 29.46], [4.01, 11.39, 29.46], [5.24, 9.5, 28.41], [2.57, 9.5, 28.46], [3.88, 11.39, 27.02], [1.26, 11.39, 27.03], [2.57, 9.51, 25.79], [5.24, 9.5, 25.77], [1.23, 11.39, 24.48], [3.9, 11.39, 24.48], [5.23, 9.5, 23.18], [2.57, 9.5, 23.18], [3.88, 11.41, 21.85], [1.25, 11.41, 21.86], [2.57, 9.53, 20.58], [5.23, 9.53, 20.62], [1.23, 11.35, 19.19], [3.92, 11.36, 19.17], [5.24, 9.3, 18.11], [2.59, 9.45, 17.96]], "largest_force_eV_per_A": 0.023}, "notes_on_the_results": {"warnings": ["The interface has rearranged, moving an atom of Cs in Cs by 1.6 Å. The work includes that, and another search could end elsewhere."]}, "run_times": ["structure search with the learned potential PET-MAD and D3 (89 atoms): 158 s on 16 vCPUs (AMD EPYC).", "r²SCAN+rVV10 relaxation of a slab in our DFT code, 3 runs (9 to 89 atoms): 21 to 1,303 s each on 16 vCPUs (AMD EPYC).", "r²SCAN+rVV10 single point of a slab in our DFT code, 3 runs (9 to 89 atoms): 20 to 860 s each on 16 vCPUs (AMD EPYC).", "r²SCAN+rVV10 relaxation of a slab in our DFT code, 2 runs (80 atoms): 70 to 82 s each on 16 vCPUs (AMD EPYC, Intel Xeon).", "r²SCAN+rVV10 single point of a slab in our DFT code, 2 runs (80 atoms): 49 to 126 s each on 16 vCPUs (AMD EPYC, Intel Xeon)."]}